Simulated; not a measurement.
{"formula": "Bi2Te7Cl8", "space_group": "P-1", "property": "Bader charges", "method": {"name": "r²SCAN+rVV10, with Bader's analysis of the density", "program": "our DFT code", "known_error": "In our tests on over 100 crystals, our DFT code's and VASP's mean charges of an element differed by 0.01 e in the median, and by about 0.3 e at most, in perchlorates, where our DFT code's match a calculation with all the electrons."}, "notes": ["Sites are numbered by element in the order of the structure's list, and are given only where an element's atoms differ by 0.05 e or more.", "A Bader charge is not an oxidation state: in a salt it's usually smaller, and in an alloy it also counts how the atoms share the space.", "Our own script averages the atoms' charges, and gives any maximum of the density on a bond between two like atoms of a non-metal or metalloid to those atoms.", "The values leave out spin–orbit coupling."], "caution": "The crystal's structure or ground state is in some doubt; see the notes after the results.", "values": {"mean_charges_e": {"Bi": 1.75, "Te": 0.22, "Cl": -0.63}, "charges_of_unlike_sites_e": {"Te1": 0.18, "Te2": 0.17, "Te3": 0.32, "Te4": 0.19, "Te5": 0.14, "Te6": 0.35, "Te7": 0.17}, "mean_basin_volumes_Å3": {"Bi": 20.9, "Te": 34.2, "Cl": 29.6}}, "structure": {"cell": {"a": 5.465, "b": 13.225, "c": 14.913, "alpha": 102.71, "beta": 95.05, "gamma": 96.7}, "sites": [["Bi", "2i", 0.0849, 0.4078, 0.1108], ["Bi", "2i", 0.199, 0.7404, 0.2245], ["Te", "2i", 0.0587, 0.651, 0.5462], ["Te", "2i", 0.1688, 0.9616, 0.6512], ["Te", "2i", 0.1835, 0.0158, 0.9332], ["Te", "2i", 0.2266, 0.159, 0.4676], ["Te", "2i", 0.3589, 0.4911, 0.5723], ["Te", "2i", 0.4452, 0.8514, 0.9379], ["Te", "2i", 0.4695, 0.8112, 0.6691], ["Cl", "2i", -0.0005, 0.759, 0.8086], ["Cl", "2i", 0.096, 0.5483, 0.2801], ["Cl", "2i", 0.1572, 0.2638, 0.9602], ["Cl", "2i", 0.2064, 0.8506, 0.3911], ["Cl", "2i", 0.284, 0.5781, 0.0559], ["Cl", "2i", 0.3497, 0.9212, 0.1883], ["Cl", "2i", 0.351, 0.2764, 0.729], ["Cl", "2i", 0.465, 0.6001, 0.8291]], "relaxed_in": "r²SCAN+rVV10", "starting_structure": "a measured one from the Crystallography Open Database"}, "ground_state": {"method": "r²SCAN+rVV10", "program": "our DFT code", "energy_above_hull_meV_per_atom": 0, "magnetic_order": "none"}, "notes_on_the_results": {"notes": ["The remaining notes are on the crystal's structure and ground state.", "The ground state's band edges weren't searched for again with spin–orbit coupling, so its gap with that may be too wide.", "Spin–orbit coupling narrows the gap in r²SCAN+rVV10 little, if at all. In our tests on such compounds of Pb, Bi or Po, that gap was typically 20 to 30% narrower than HSE06's, which may itself be too wide."]}, "run_times": {"this_property": ["Our DFT code, r²SCAN+rVV10 single point with Bader charges (34 atoms, 48 k-points): 70 s on 16 vCPUs (AMD EPYC)."]}}